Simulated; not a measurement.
{"formula": "CrRh6Ga5", "space_group": "Cmmm", "property": "magnetic ground state among collinear orders", "method": {"name": "r²SCAN", "program": "dft", "known_error": "On metals of V to Ni other than oxides and halides in our tests, it told rightly whether a magnet has a net moment or is an antiferromagnet in 82 of 96, made strong magnets' net moments 14% too large on average, and gave moments to 13 of 22 that have no magnetic order. Its competing phases and elements may have used any of our builds. Put on one zero, their energies agreed within 0.13 meV per atom in nine of ten, but about one magnetic run in fifty ended in another state."}, "notes": ["The moments are spins alone, and a site's is that within a sphere whose radius is about 0.4 of its atom's shortest bond.", "A label such as Rh1 counts that element's sites, in the structure's order.", "Plain r²SCAN's moments in the antiferromagnetic metals that we tested were about right where the measured ones are large, but 1 to 2 μB too high where those are about 2 μB or less. Plain r²SCAN also gives moments, small or large, to many metals that have no magnetic order."], "caution": "Some of these results are doubtful; see the notes after them.", "values": {"magnetic_order": "antiferromagnetic", "kind_of_order_is_decided_in_this_method": true, "net_moment_μB_per_formula_unit": 0.0, "site_moments_μB": {"Cr": [3.17, -3.17], "Rh1": [0.08, -0.08], "Rh2": [0.05, -0.05]}, "list_of_orders": [{"order": "the ground state's order (spins opposed in none of the Cr–Cr pairs at 4.25 Å, all at 6.01 Å and none at 6.72 Å)", "energy_meV_per_magnetic_atom": -4.5}, {"order": "parallel spins", "energy_meV_per_magnetic_atom": 0}, {"order": "spins opposed in none of the Cr–Cr pairs at 4.25 Å, all at 6.01 Å and all at 6.72 Å", "energy_meV_per_magnetic_atom": 5.9}, {"order": "spins opposed in all of the Cr–Cr pairs at 4.25 Å, none at 6.01 Å and half at 6.72 Å", "energy_meV_per_magnetic_atom": 6.3}]}, "structure": {"cell": {"a": 4.254, "b": 12.76, "c": 6.003}, "sites": [["Cr", "2a", 0, 0, 0], ["Rh", "4l", 0, 0.5, 0.2572], ["Rh", "8n", 0, 0.1696, 0.2518], ["Ga", "2d", 0, 0, 0.5], ["Ga", "4i", 0, 0.3387, 0], ["Ga", "4j", 0, 0.334, 0.5]], "relaxed_in": "r²SCAN", "starting_structure": "a calculated one from the Alexandria database"}, "ground_state": {"method": "r²SCAN", "program": "dft", "energy_above_hull_meV_per_atom": 0}, "notes_on_the_results": {"notes": ["By their coarse meshes of k-points, the list's energies can be several meV off.", "Spins are parallel out to 4.25 Å, and opposed in all of the Cr–Cr pairs at 6.00 Å and in none at 6.73 Å. The spins form alternating (001) layers, 6.0 Å apart.", "This is the lowest state found from seven collinear starts. The list's distances and energies, per Cr, are from rougher runs with fewer k-points, on the structure relaxed from parallel spins. With the two compared states relaxed and with the full k-points, this state lies 5.8 meV per Cr below parallel spins. The list leaves out further states, from +8.2 up."]}}